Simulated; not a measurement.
{"formula": "PtGaTaO6", "space_group": "P4_2nm", "property": "Pockels effect", "method": {"name": "r²SCAN perturbation theory for χ⁽²⁾, the Raman tensors, the Born charges and the vibrations at Γ, in a clamped cell at 0 K and at low optical frequency", "program": "The DFT code, with our own scripts for combining those by Veithen, Gonze and Ghosez's formula", "known_error": "In our tests on ten bulk crystals with gaps over 1.5 eV in r²SCAN, a main entry was typically 16% from the measured one and 0.6 to 1.3 times it, but three or four times off against films of AlN and GaN, and other entries were rougher."}, "notes": ["r is in Voigt's notation, with x, y and z along a, b and c. Symmetry gives the entries that aren't listed, and all change sign in the inverted crystal.", "Each largest value is over all polarisations of the light and directions of the field. The field's sense, which isn't given, is the one that makes r positive, and its parts' signs follow that.", "A field E changes the refractive index n by −n³rE/2.", "The values leave out spin–orbit coupling.", "The remaining notes are on the crystal's structure and ground state.", "In our tests on compounds of Rh, Ir, Pd, Pt or Au with oxygen or a halogen, the gap in r²SCAN was typically 30 to 50% narrower than HSE06's, which may itself be too wide."], "structure": {"cell": {"a": 4.619, "c": 9.177}, "sites": [["Pt", "2a", 0, 0, 0], ["Ga", "2a", 0, 0, 0.3332], ["Ta", "2a", 0, 0, 0.6669], ["O", "4c", 0.1928, 0.1928, 0.169], ["O", "4c", 0.1939, 0.1939, 0.5015], ["O", "4c", 0.1982, 0.1982, 0.829]], "relaxed_in": "r²SCAN", "starting_structure": "a calculated one from the Alexandria database"}, "values": {"largest_r_pm_per_V": 1.75, "largest_n3r_pm_per_V": 30.1, "largest_n3r_over_the_permittivity_along_the_field_pm_per_V": 1.58, "of_the_largest_r": {"light_polarised": "along c", "field": "along c", "electrons_part_pm_per_V": 0.03, "ions_part_pm_per_V": 1.72, "clamped_permittivity_along_the_field": 19.0, "vibrations_that_give_most": [{"frequency_cm-1": 208, "part_pm_per_V": 0.88, "kinetic_energy": "57% on Ta and 35% on Pt"}, {"frequency_cm-1": 443, "part_pm_per_V": 0.8, "kinetic_energy": "81% on O and 15% on Pt"}]}, "r_pm_per_V": {"r33": 1.75, "r13": 0.85, "r51": 0.66}, "electrons_parts_pm_per_V": {"r33": 0.03, "r13": 0.84, "r51": 0.72}, "ions_parts_pm_per_V": {"r33": 1.72, "r13": 0.02, "r51": -0.06}, "refractive_indices_for_light_polarised": {"across c": 2.399, "along c": 2.581}}, "ground_state": {"method": "r²SCAN", "program": "dft", "energy_above_hull_meV_per_atom": 27, "magnetic_order": "none"}, "notes_on_the_results": {"notes": ["The electrons' response keeps r²SCAN's own gap, which is about 1.5 eV on its k-mesh, though a mesh can miss the band edges. The cell is clamped, as above its acoustic resonances, so the part that a piezoelectric strain adds is left out.", "The product n³r is largest for about the same light and field as r.", "The ratio of n³r to the clamped permittivity along the field is largest for about the same light and field as r."]}, "run_times": {"this_property": ["r²SCAN DFPT Raman tensors and χ⁽²⁾ with their ground state (18 atoms, 75 k-points, further k-points of its own for the field's response): 63 s on 16 vCPUs (AMD EPYC).", "r²SCAN DFPT Γ-point phonons, permittivity and Born charges with their ground state (18 atoms, 64 k-points, further k-points of its own for the field's response): 73 s on 16 vCPUs (Intel Xeon).", "Together these used 36 vCPU-minutes."]}}